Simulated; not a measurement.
{"material": "amorphous Hf₆₀Ti₂₇La₁₃ oxide", "family": "amorphous high-κ oxides", "design": {"base": "Hf", "second": "Ti", "second_percent": 27, "third": "La", "third_percent": 13, "fourth": null, "fourth_percent": 0, "nitrogen": 0}, "nominal_atomic_percent": {"Hf": 20.44, "La": 4.43, "O": 65.93, "Ti": 9.2}, "method": "One cell of this glass, which learned potentials quenched from the melt and DFT then relaxed. One cell's values scatter about the glass's. Springs kept the hot anions from pairing. So fast a quench leaves more disorder than a real glass has, and the composition may really crystallise or unmix. VASP then calculated the cells in r²SCAN+rVV10 at one k-point, without spin. A cell counts as relaxed if no force is over 0.15 eV/Å. A learned potential proposes how the ions follow a strain or a field, and directions in which it slides are pinned. That can leave one cell's modulus a fifth too high. The moduli are Voigt's averages, an upper bound. Neighbours are counted within 1.32 times the cation's usual distance to its three nearest anions, and their means are over the cations. The mean bond length averages each kind of bond's median. The formation energy is from the elements' crystals and molecules, whose runs had their own cutoff and k-meshes, with no correction. The electrons' responses are plain r²SCAN's. The spectrum is of independent electrons on a finer mesh, with the empty bands raised by HSE06's shift. Tauc's line is fitted where α is 30,000 to 200,000 per cm, and no gap is given where it ends well below the cells' lowest transitions. The index is at 633 nm, from ε∞ in a finite field, with that spectrum's dispersion.", "check_against_measurements": {"summary": "Against measurements on dense films and bulk glasses of oxides and oxynitrides, this method's mean error, and its root-mean-square error in a change, were: density 1% low and 5% (45 cases); Young's modulus 18% low and 21% (29 cases); index 1% high and 3% (34 cases); dielectric constant κ 3% low and 37% (76 cases); Tauc gap 13% low and 23% (31 cases, and 1 with no value). Over amorphous materials of all sorts, they were 1% high and 2% for 50 bond lengths, and 1% high and 13% for 53 coordination numbers. No formation energy or thermal conductivity was compared.", "properties": {"density": {"bar": "met", "least_change_taken_as_resolved": "12%"}, "Young's modulus": {"bar": "missed, with an error in a change of 21% (23% among films), against a bar of 11% and 64% for predicting no change", "least_change_taken_as_resolved": "26%"}, "refractive index": {"bar": "missed, with an error in a change of 4.1% among films, against a bar of 3.5% and 19% for predicting no change", "least_change_taken_as_resolved": "7%"}, "dielectric constant κ": {"bar": "missed, with an error in a change of 37% (45% among films), against a bar of 15% and 90% for predicting no change", "least_change_taken_as_resolved": "57%"}, "Tauc gap": {"bar": "missed, with an error in a change of 23%, against a bar of 9% and 39% for predicting no change", "least_change_taken_as_resolved": "26%"}, "mean bond length": {"bar": "missed, with an error in a change of 2.7% among films, against a bar of 2% and 22% for predicting no change", "least_change_taken_as_resolved": "4%"}, "mean coordination number": {"bar": "missed, with an error in a change of 13% (15% among films), against a bar of 10% and 69% for predicting no change", "least_change_taken_as_resolved": "17%"}}}, "atoms_in_the_cell": {"Hf": 21, "La": 4, "O": 66, "Ti": 9}, "density_g_per_cm3": 7.444, "youngs_modulus_gpa": 120.12, "mean_coordination": 6.206, "mean_bond_length_angstrom": 2.113, "formation_energy_ev_per_atom": -3.629, "bulk_modulus_gpa": 103.585, "shear_modulus_gpa": 45.962, "failures": [], "structure_from_the_learned_potential": {"cubic_cell_side_angstrom": 10.882, "positions_angstrom": {"Hf": [[0.698, 8.818, 2.451], [7.92, 6.965, 7.135], [6.608, 9.99, 8.49], [9.741, 10.038, 7.69], [6.492, 10.069, 5.244], [4.034, 1.764, 9.846], [5.133, 4.021, 7.04], [1.275, 10.521, 10.511], [4.788, 7.259, 6.659], [0.312, 0.65, 4.653], [9.545, 2.117, 9.513], [8.266, 7.437, 3.868], [2.957, 9.189, 4.871], [2.516, 1.359, 2.138], [4.633, 7.778, 2.818], [3.54, 1.685, 5.129], [1.393, 2.074, 7.773], [3.464, 9.846, 8.007], [8.612, 0.167, 2.968], [9.978, 3.345, 1.964], [10.287, 5.152, 9.053]], "La": [[6.751, 4.294, 10.313], [2.634, 5.025, 4.579], [8.678, 8.22, 0.287], [9.844, 4.042, 5.557]], "O": [[10.849, 10.251, 6.057], [2.721, 8.608, 2.794], [2.011, 5.043, 0.641], [7.621, 9.348, 3.653], [2.54, 2.858, 3.785], [3.759, 5.884, 2.581], [3.188, 2.707, 6.825], [1.221, 6.13, 9.026], [8.079, 8.426, 8.442], [4.938, 0.235, 8.822], [10.292, 1.059, 7.904], [2.184, 0.255, 3.965], [10.297, 10.072, 3.487], [9.889, 6.906, 9.894], [9.318, 7.641, 5.619], [6.704, 7.732, 5.649], [10.588, 4.404, 3.454], [7.818, 10.316, 6.865], [6.989, 3.015, 3.322], [4.914, 3.389, 5.066], [6.563, 6.796, 2.759], [8.851, 10.439, 1.049], [2.252, 8.979, 9.433], [5.297, 9.481, 6.817], [7.966, 0.692, 9.247], [2.959, 10.81, 6.233], [2.933, 8.273, 6.761], [0.092, 8.218, 7.685], [9.712, 7.664, 2.538], [0.081, 3.496, 8.129], [2.484, 3.059, 9.352], [7.74, 0.843, 4.709], [7.134, 3.293, 6.411], [5.636, 4.176, 1.643], [0.989, 2.596, 1.645], [9.326, 5.624, 7.322], [4.759, 8.223, 0.9], [8.056, 5.404, 4.339], [4.858, 9.495, 4.038], [1.118, 8.232, 4.575], [2.374, 0.544, 8.764], [9.87, 1.779, 3.404], [6.758, 9.71, 10.524], [5.843, 1.852, 0.134], [4.004, 7.238, 4.77], [4.445, 1.413, 2.979], [3.473, 2.959, 0.856], [3.827, 5.475, 6.68], [8.671, 2.106, 0.535], [5.417, 0.952, 5.575], [6.825, 0.714, 2.07], [0.679, 8.397, 0.508], [6.962, 6.696, 10.477], [0.721, 5.766, 5.812], [8.587, 3.843, 9.137], [1.114, 10.704, 1.648], [10.446, 9.78, 9.592], [10.568, 4.006, 10.831], [3.132, 0.534, 0.354], [6.234, 5.846, 7.495], [0.714, 2.227, 5.807], [4.971, 8.207, 8.731], [4.535, 5.669, 10.473], [8.349, 4.726, 1.603], [5.195, 3.225, 8.839], [0.508, 1.569, 10.201]], "Ti": [[7.441, 0.49, 0.234], [5.7, 2.208, 1.999], [0.263, 7.48, 6.005], [1.486, 3.402, 0.01], [3.751, 4.884, 1.057], [0.732, 7.761, 9.488], [7.086, 4.898, 2.811], [5.299, 7.357, 10.35], [6.599, 2.325, 5.048]]}}, "structure_relaxed_by_dft": {"cubic_cell_side_angstrom": 10.891, "positions_angstrom": {"Hf": [[0.685, 8.828, 2.448], [7.935, 6.972, 7.135], [6.639, 10.037, 8.493], [9.763, 10.056, 7.664], [6.491, 10.068, 5.256], [4.05, 1.762, 9.847], [5.15, 4.013, 7.058], [1.277, 10.539, 10.515], [4.808, 7.262, 6.669], [0.322, 0.691, 4.628], [9.551, 2.141, 9.511], [8.264, 7.443, 3.868], [2.942, 9.183, 4.877], [2.518, 1.351, 2.143], [4.615, 7.781, 2.818], [3.538, 1.657, 5.149], [1.391, 2.069, 7.799], [3.479, 9.845, 8.017], [8.622, 0.145, 2.981], [9.982, 3.341, 1.951], [10.303, 5.163, 9.065]], "La": [[6.754, 4.297, 10.343], [2.678, 4.998, 4.624], [8.68, 8.24, 0.259], [9.861, 4.031, 5.562]], "O": [[10.857, 10.312, 6.034], [2.709, 8.59, 2.794], [2.004, 5.036, 0.644], [7.628, 9.354, 3.663], [2.521, 2.821, 3.788], [3.762, 5.882, 2.597], [3.2, 2.686, 6.851], [1.223, 6.154, 9.012], [8.084, 8.451, 8.431], [4.937, 0.224, 8.84], [10.294, 1.071, 7.907], [2.194, 0.24, 3.975], [10.329, 10.098, 3.483], [9.902, 6.933, 9.87], [9.329, 7.634, 5.611], [6.718, 7.752, 5.662], [10.578, 4.407, 3.449], [7.843, 10.349, 6.857], [6.975, 3.027, 3.342], [4.896, 3.381, 5.088], [6.56, 6.803, 2.779], [8.862, 10.458, 1.05], [2.255, 8.99, 9.446], [5.329, 9.491, 6.854], [7.955, 0.732, 9.251], [2.986, 10.806, 6.24], [2.958, 8.283, 6.762], [0.111, 8.248, 7.658], [9.696, 7.691, 2.526], [0.079, 3.501, 8.154], [2.488, 3.05, 9.371], [7.722, 0.84, 4.702], [7.125, 3.287, 6.427], [5.63, 4.176, 1.659], [0.975, 2.572, 1.638], [9.371, 5.648, 7.32], [4.804, 8.237, 0.903], [8.053, 5.403, 4.357], [4.849, 9.486, 4.061], [1.097, 8.227, 4.584], [2.373, 0.531, 8.767], [9.842, 1.793, 3.412], [6.781, 9.756, 10.522], [5.842, 1.851, 0.136], [4.017, 7.239, 4.782], [4.456, 1.413, 2.989], [3.471, 2.958, 0.866], [3.852, 5.474, 6.693], [8.691, 2.124, 0.525], [5.416, 0.939, 5.585], [6.859, 0.748, 2.074], [0.666, 8.43, 0.492], [6.941, 6.707, 10.469], [0.742, 5.734, 5.805], [8.595, 3.882, 9.158], [1.124, 10.714, 1.65], [10.463, 9.798, 9.57], [10.578, 4.005, 10.836], [3.13, 0.544, 0.348], [6.264, 5.841, 7.501], [0.728, 2.238, 5.826], [4.93, 8.183, 8.733], [4.519, 5.646, 10.484], [8.345, 4.715, 1.613], [5.202, 3.227, 8.862], [0.515, 1.578, 10.178]], "Ti": [[7.453, 0.504, 0.237], [5.7, 2.209, 2.002], [0.261, 7.445, 6.007], [1.489, 3.391, 0.014], [3.744, 4.88, 1.073], [0.735, 7.791, 9.478], [7.084, 4.906, 2.829], [5.264, 7.336, 10.35], [6.591, 2.314, 5.056]]}}, "run_times": ["melt and quench on the learned potential PET-MAD-S 1.6 (with VASP's single points, to correct its pressure), 6 runs (97 to 102 atoms): 7,197 to 10,166 s each on 4 vCPUs (AMD EPYC).", "r²SCAN+rVV10 relaxation in VASP, 6 runs (97 to 102 atoms): 293 to 1,806 s each on 16 vCPUs (AMD EPYC, Intel Xeon).", "r²SCAN response to a field in VASP, 4 runs (97 to 102 atoms): 2,634 to 3,010 s each on 16 vCPUs (AMD EPYC).", "r²SCAN response to a field in VASP (again, by damped steps, as the Born charges had missed their sum rule) (97 atoms): 4,346 s on 16 vCPUs (AMD EPYC).", "r²SCAN+rVV10 force constants in VASP, 4 runs (97 to 102 atoms): 1,022 to 2,022 s each on 16 vCPUs (AMD EPYC, Intel Xeon).", "r²SCAN+rVV10 elastic constants in VASP, 6 runs (97 to 102 atoms): 1,133 to 2,072 s each on 16 vCPUs (AMD EPYC, Intel Xeon).", "HSE06 levels in VASP, 4 runs (97 to 102 atoms): 352 to 574 s each on 16 vCPUs (AMD EPYC).", "r²SCAN optical spectrum in VASP, 4 runs (97 to 102 atoms): 882 to 1,296 s each on 16 vCPUs (AMD EPYC, Intel Xeon)."]}